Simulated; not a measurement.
{"formula": "C6H16Br4CuN2", "space_group": "P-1", "property": "band gap", "method": {"name": "HSE06, without phonons or spin–orbit coupling", "program": "dft", "known_error": "In our tests on 44 magnetic insulators of 3d metals, HSE06 missed the measured gap, mostly an edge of absorption, by 0.7 eV on average, and was usually too wide."}, "notes": ["Coordinates of k are in the reciprocal axes of the conventional cell.", "The remaining notes are on the crystal's structure and ground state.", "r²SCAN binds monovalent Cu in halides too weakly against divalent Cu and the metal, by 0.3 to 0.5 eV for each Cu atom in our tests against measurement. So it makes the real CuCl, CuBr and CuI unstable, and halides with less Cu too stable.", "r²SCAN+rVV10 can choose the wrong magnetic order, or give one to a crystal that really has none."], "caution": "The crystal's structure or ground state is in some doubt; see the notes after the results.", "values": {"band_gap_eV": 2.17, "gap_type": "direct", "valence_top_at": "zone-boundary point k = (0, 0, 0.5)", "conduction_bottom_at": "zone-boundary point k = (0, 0, 0.5)", "least_direct_gap_eV": 2.17, "sizes_of_the_largest_moments_within_atomic_spheres_μB": {"Cu": 0.59}}, "structure": {"cell": {"a": 7.012, "b": 7.049, "c": 13.511, "alpha": 92.74, "beta": 98.13, "gamma": 90.11}, "sites": [["N", "2i", 0.0142, 0.4246, 0.0973], ["N", "2i", 0.4414, 0.0256, 0.5971], ["H", "2i", 0.0641, 0.3192, 0.1451], ["H", "2i", 0.0562, 0.4753, 0.8622], ["H", "2i", 0.048, 0.7752, 0.0219], ["H", "2i", 0.156, 0.2971, 0.5968], ["H", "2i", 0.1956, 0.3927, 0.4831], ["H", "2i", 0.2187, 0.0353, 0.4775], ["H", "2i", 0.2608, 0.3952, 0.0276], ["H", "2i", 0.2773, 0.5736, 0.1266], ["H", "2i", 0.261, 0.8576, 0.8991], ["H", "2i", 0.3686, 0.6309, 0.9056], ["H", "2i", 0.3442, -0.0056, 0.6453], ["H", "2i", 0.3809, 0.4038, 0.588], ["H", "2i", 0.4039, 0.7956, 0.0109], ["H", "2i", 0.3991, 0.2207, 0.3694], ["H", "2i", 0.4037, 0.7508, 0.5322], ["H", "2i", 0.4521, 0.8864, 0.3635], ["Cu", "2i", 0.0298, 0.9229, 0.2491], ["C", "2i", 0.1264, 0.6618, 0.9873], ["C", "2i", 0.1847, 0.5109, 0.0615], ["C", "2i", 0.2634, 0.3171, 0.5472], ["C", "2i", 0.3005, 0.741, 0.9479], ["C", "2i", 0.3379, 0.1288, 0.5107], ["C", "2i", 0.4754, 0.1575, 0.4356], ["Br", "2i", 0.095, 0.7982, 0.6785], ["Br", "2i", 0.2075, 0.6623, 0.322], ["Br", "2i", 0.263, 0.2379, 0.8175], ["Br", "2i", 0.2767, 0.064, 0.1721]], "relaxed_in": "r²SCAN+rVV10", "starting_structure": "a measured one from the Crystallography Open Database"}, "ground_state": {"method": "r²SCAN+rVV10", "program": "dft", "energy_above_hull_meV_per_atom": 77, "band_gap_eV": 0.84, "magnetic_order": "antiferromagnetic", "kind_of_order_is_decided_in_this_method": false}, "notes_on_the_results": {"notes": ["The valence bands are as high at Γ, to within 0.01 eV.", "The remaining notes are on the crystal's structure and ground state.", "The magnetic order is undecided, since the lowest states are too close to rank with confidence."]}, "run_times": {"this_property": ["HSE06 single point with band energies (58 atoms, 12 k-points, bands at 7 k-points, spin-polarised): 94 s on 32 vCPUs (AMD EPYC)."]}}